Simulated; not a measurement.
{"formula": "FeV2O4", "space_group": "Fd-3m", "property": "the elastic constants, and the bulk, shear and Young's moduli", "method": {"name": "small strains, starting from the crystal as relaxed in LDA", "program": "our DFT code", "run_in": "LDA", "as_run": ["Our DFT code strained the relaxed crystal, in LDA."], "in_general": "The cell is strained slightly along each independent direction, its atoms are relaxed, and the elastic constants are read from the stresses, in the ground state's own method and magnetic order. The moduli are Hill's means for a dense polycrystal at 0 K. They say how a perfect crystal gives at first, and nothing of when it yields or breaks. Our DFT code, VASP or ABINIT gives the forces and stresses, and our own scripts fit the constants to them. Outside our DFT code they also relax the atoms, and they correct VASP's stress for its cutoff.", "caveats": ["The ground state's runs didn't search the filling of the open d or f shell, so a state of lower energy, perhaps with a gap, may have been missed."]}, "notes": ["Our DFT code strained the relaxed crystal, in LDA."], "structure": {"origin_choice": 2, "cell": {"a": 8.132}, "sites": [["Fe", "8a", 0.125, 0.125, 0.125], ["V", "16d", 0.5, 0.5, 0.5], ["O", "32e", 0.2579, 0.2579, 0.2579]], "relaxed_in": "LDA", "starting_structure": "a measured one from the Crystallography Open Database"}, "values": {"bulk_modulus_in_GPa": 215, "shear_modulus_in_GPa": 41, "Young's_modulus_in_GPa": 116}, "notes_on_the_results": {"notes": ["Elastic constants in GPa (atoms relaxed under strains of about 2%): C₁₁ = 279, C₁₂ = 183, C₄₄ = 36.9.", "A polycrystal, by Hill's mean: bulk modulus 215 GPa, shear modulus 41.0 GPa, Young's modulus 116 GPa, Poisson's ratio 0.41."]}, "run_times": {"this_calculation": ["Our DFT code, LDA relaxation in a fixed cell for the elastic constants, 3 runs (14 atoms, 12×12×12 k-mesh, spin-polarised): from 13 s (2 steps) to 5.2 min (5 steps) on 16 vCPUs, summing to 8.0 min."]}}